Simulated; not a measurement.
{"fragment": "CH3OH", "formula": "CH4O", "covered_by": "PF3*, 3 in the cell, or 3.0 a nm²", "face": "Rh(111)", "about": "Part of a network of reactions for the thermal atomic layer deposition of Rh on itself. The slab was cut from the crystal at rev-vdW-DF2's lattice (a = 3.811 Å), and is 6.6 Å thick, with its lowest 50% of atoms held. In rev-vdW-DF2's tests of this slab with Cl, CO and an adatom, a finer k-mesh than the energies' moved an energy of adsorption by up to 0.01 eV (0.6%), a wider cell (where the site was the same) by 0.04 eV (2.1%), and more held layers by 0.06 eV (3.0%), where the percentages are of those energies' mean size. The clean slab has no moment in rev-vdW-DF2, but r²SCAN+rVV10 has a magnetic state that is 3 meV an atom lower, which isn't used.", "method": "Plane-wave PAW DFT in our DFT code. rev-vdW-DF2 made the structures and vibrations, from starts that learned potentials proposed, and r²SCAN+rVV10, optB88-vdW and RPBE are single points on those structures. optB88-vdW is close kin to rev-vdW-DF2, so their agreement shows little. RPBE has no dispersion, so it binds large fragments too weakly, to the slab and to each other. A star marks what is adsorbed. Energies are electronic, with no zero-point energy unless they say so. PET-MAD ran with D3 dispersion. The slab is Rh64, with its lowest 32 atoms held, in a cell of 1.01 nm² by 25 Å, with a dipole correction. Its k-mesh is 2×2 shifted for structures and 3×3 shifted for energies, which are extrapolated from a Gaussian smearing of 0.2 eV. Each energy had a search for lower electronic states. rev-vdW-DF2's also tested for a magnet, and the other methods have spin only where it found one. In a bond or a structure the slab's atoms are marked (s) and the layer's (l), and z is from the slab's highest atom under the layer alone. Atoms count as bonded within 1.22 times the sum of their covalent radii plus 0.1 Å, and hollows of different stacking aren't told apart. Wavenumbers are with the slab held still, so by the reduced mass the stretch of a bond to one of its atoms is too low, by up to about half where that atom is much the lighter. The layer is held still too, so the stretch of a heavy atom's bond to one of its light atoms can be several times too low. The layer's copies are spectators, and whatever the equation names is added to them. Every structure has that same count, which stay whole on the slab but are arranged anew, and its energy is taken against the layer alone, as its own search arranged it, which needn't be the lowest way. What is added can squeeze the spectators into the rest of a small cell, which can cost more than on a wide face at this coverage. Only a metal atom that is added, bare or in a complex, may bond to spectators, and not if one of its ligands is their like. Any other bond to one counts as another species, and so as another step. Whether such a layer would form, or last at a process's temperature, isn't tested here.", "the_layer_alone_in_rev-vdW-DF2": {"copies_by_their_bonds": {"P to 1 Rh": 3}}, "known_errors": ["Against 9 binding energies of H, O and small molecules on Ru, Rh and Ir, derived from measurements, the mean absolute error was 0.33 eV (29% of the mean size) in rev-vdW-DF2, 0.49 (43%) in r²SCAN+rVV10, 0.33 (29%) in optB88-vdW and 0.29 (25%) in RPBE. In rev-vdW-DF2, all of them were too strong. RPBE's error is mostly that of NH₃ and two alkanes, which it binds too weakly or not at all. In rev-vdW-DF2, 7 differences between them of over 0.2 eV (0.61 on average) were 25% off, and 100% had the right sign. So rev-vdW-DF2 missed our pass mark (0.2 eV and 25%, with differences under 50% off and 85% right in sign). Trends between faces are barely tested. No measured case had a halogen, a precursor or a large ligand, or was on Mo or a compound.", "That check is of clean faces. Among spectators only two values were checked, water's binding among O on Ru and CO's barrier to burning among O on Rh (with 0.44 of a layer, against the measured 0.5), and the mean absolute error was 0.18 eV (20% of the mean size) in rev-vdW-DF2, 0.33 (37%) in r²SCAN+rVV10, 0.18 (21%) in optB88-vdW and 0.27 (30%) in RPBE. These are too few for a pass.", "A lower arrangement may exist. A fragment that is no step's reactant has seldom had such a start.", "Of 161 random states and tops on covered faces, a search twice as long from another seed found one lower by over 0.1 eV for 29 (18%), by 1.12 eV at most, and only a higher one for 25. It found one for 1 of the 2 that had none.", "In 14 random cases with no spin in the narrower cells, VASP's r²SCAN+rVV10 gave the saddles' heights over their two ends within 0.008 eV of this program's on average (1.0% of their mean size), and 0.04 eV at worst."], "search": "The learned potential PET-MAD relaxed 72 starts, and then 32 changes to the lowest. Another learned potential relaxed the lowest again. DFT relaxed 5 of the proposed structures.", "reaction": "CH3OH(g) → CH3OH*", "its_energy_eV": {"covered": {"rev-vdW-DF2": -0.78, "r²SCAN+rVV10": -0.95, "optB88-vdW": -0.86, "RPBE": -0.02, "range": "0.93 eV, 143% of their mean size (0.17 eV without RPBE)", "signs": "too near zero to tell"}, "clean": {"rev-vdW-DF2": -0.66, "r²SCAN+rVV10": -0.82, "optB88-vdW": -0.7, "RPBE": -0.03}}, "rise_from_the_clean_face_eV": {"rev-vdW-DF2": -0.12, "r²SCAN+rVV10": -0.13, "optB88-vdW": -0.16, "RPBE": 0.0, "range": "0.16 eV, 156% of their mean size (0.04 eV without RPBE)", "signs": "too near zero to tell"}, "in_rev-vdW-DF2": {"bonded": "O to 1 Rh", "bonded_on_the_clean_face": "O to 1 Rh", "bonds_to_the_slab_Å": {"O5–Rh(s)": [2.23]}, "own_bonds_Å": {"C1–H2": 1.1, "C1–H3": 1.1, "C1–H4": 1.1, "C1–O5": 1.45, "O5–H6": 0.98}, "bader_charge_e": 0.09, "bader_charges_e": {"C1": 0.43, "H2": 0.04, "H3": 0.05, "H4": 0.03, "O5": -1.03, "H6": 0.57}, "work_function_eV": {"the_layer_alone": 5.61, "with_it": 5.1}, "wavenumbers_cm-1": "81 82 99 161 169 262 514 946 1039 1123 1298 1406 1428 1437 2932 3011 3052 3571", "to_the_nearest_spectators_Å": ["H6–F(l) 2.45", "H3–F(l) 2.69", "H4–F(l) 2.84"], "structure_Å": "C1 0.00 0.00 2.93; H2 0.09 -0.27 3.99; H3 0.58 0.90 2.73; H4 -1.06 0.16 2.66; O5 0.58 -1.06 2.12; H6 0.09 -1.89 2.30; Rh(s) 0.59 -0.93 -0.10; F(l) -2.20 -2.50 2.89; F(l) 3.26 1.07 2.92; F(l) -2.71 2.46 2.91"}, "run_times": ["a search for a fragment's layers with the learned potential PET-MAD (96 atoms): 1,648 s on 16 vCPUs (AMD EPYC).", "anneals by molecular dynamics, and relaxations with a learned potential, and not DFT (76 atoms): 96 s on one shared H100.", "relaxations with a learned potential, and not DFT, 2 runs (76 to 82 atoms): 1 to 3 s each on one shared H100.", "rev-vdW-DF2 relaxation of a slab in our DFT code, 9 runs (76 to 82 atoms): 60 to 387 s each on 16 vCPUs (AMD EPYC, Intel Xeon).", "rev-vdW-DF2 single point on a slab in our DFT code, with a search for lower electronic states, 4 runs (76 to 82 atoms): 34 to 399 s each on 16 vCPUs (AMD EPYC).", "a search for a fragment's poses with the learned potential PET-MAD (70 atoms): 238 s on 16 vCPUs (AMD EPYC).", "a search for a fragment's poses among spectators with the learned potential PET-MAD (82 atoms): 515 s on 16 vCPUs (AMD EPYC).", "r²SCAN+rVV10 single point on a slab in our DFT code, with a search for lower electronic states, 2 runs (76 to 82 atoms): 227 to 518 s each on 16 vCPUs (AMD EPYC, Intel Xeon).", "optB88-vdW single point on a slab in our DFT code, with a search for lower electronic states, 2 runs (76 to 82 atoms): 82 to 199 s each on 16 vCPUs (AMD EPYC, Intel Xeon).", "RPBE single point on a slab in our DFT code, with a search for lower electronic states, 2 runs (76 to 82 atoms): 60 to 95 s each on 16 vCPUs (AMD EPYC, Intel Xeon).", "rev-vdW-DF2 force constants of an adsorbate by finite differences in our DFT code (82 atoms): 522 s on 16 vCPUs (AMD EPYC)."]}